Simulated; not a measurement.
{"formula": "RbNiF3", "space_group": "Pm-3m", "property": "surface energy and band edges", "of": {"face": "(1 1 0)", "termination": "half a plane of F, with RbNiF at 1.44 Å beneath it as cut"}, "method": {"name": "r²SCAN+U (U = 2.4 eV on Ni) on a slab, with HSE06 for the band edges that are marked so", "program": "dft", "known_error": "Magnets with a gap are untested, and on ten faces of other crystals ionisation energies were on average 0.8 eV too low in r²SCAN and 0.4 eV off in HSE06, and up to 1.7 and 1.1 too low. No slab in those tests had a U."}, "notes": ["The slab was started in the crystal's magnetic order, and no other was tried at the face.", "The band edges are the crystal's own, and leave out the face's states in the gap.", "The moments are sizes, for each element's outermost atoms, however deep those lie. Each is within a sphere whose radius is about 0.4 of its atom's shortest bond, so a change in that bond at the face changes the value by that alone.", "The cut leaves half of one plane on each side, and a face that ends in a whole plane can have very different values.", "The cut breaks 25.5 Rb–F (2.88 Å) and 8.5 Ni–F (2.04 Å) bonds per nm², for the two new faces together.", "With a U, the d or f electrons at a face may have several states, and no other was sought.", "The slab is bare and stoichiometric. A learned potential (PET-OMat) chose its cut and starting positions, from which r²SCAN+U relaxed it, with its middle held. A reconstruction may have been missed.", "The remaining notes are on the crystal's structure and ground state.", "In our tests on five chlorides and bromides, the gap in r²SCAN with a U was up to 1.5 eV too narrow. We have tested no fluoride, whose gap may be several eV too narrow.", "r²SCAN+U can choose the wrong magnetic order, or give one to a crystal that really has none."], "caution": "Some of these results are doubtful; see the notes after them.", "structure": {"cell": {"a": 4.078}, "sites": [["Rb", "1a", 0, 0, 0], ["Ni", "1b", 0.5, 0.5, 0.5], ["F", "3c", 0, 0.5, 0.5]], "relaxed_in": "r²SCAN+U (U = 2.4 eV on Ni)", "starting_structure": "a calculated one from the Materials Cloud three-dimensional crystals database, as copied in the data set Massive Atomic Diversity", "slab": {"atoms": 60, "thickness_A": 17.3, "surface_cell": {"a": 5.77, "b": 8.16, "gamma": 90.0}}}, "values": {"surface_energy_J_per_m2": 0.74, "ionisation_energy_eV": 8.28, "electron_affinity_eV": 3.27, "ionisation_energy_hse06_eV": 8.91, "electron_affinity_hse06_eV": 2.76, "gap_at_face_eV": 4.24, "filled_surface_states_above_valence_top_eV": 0.6, "empty_surface_states_below_conduction_bottom_eV": 0.17, "tensile_surface_stress_averaged_over_directions_N_per_m": 0.0, "outer_atoms_move_out_from_slab_middle_A": {"F": -0.17}, "moment_within_spheres_of_topmost_atoms_μB": {"Ni": 1.67}, "their_moment_within_spheres_in_the_crystal_μB": {"Ni": 1.75}}, "ground_state": {"method": "r²SCAN+U", "program": "dft", "energy_above_hull_meV_per_atom": 0, "magnetic_order": "antiferromagnetic"}, "notes_on_the_results": {"notes": ["The crystal itself has a stress across the face that comes to 0.4 N/m, so the surface stress may be off by about as much."]}, "run_times": {"this_property": ["The learned potential PET-OMat, first guess at the structure, which DFT may not use (10 atoms): 8 s on 4 vCPUs (AMD EPYC).", "The learned potential PET-OMat, screening and relaxations of candidate slabs, 3 runs (at most 96 atoms): from 60 s (1 face) to 2.2 min (7 faces) on 16 vCPUs, summing to 4.5 min.", "r²SCAN+U single point, 12 runs (spin-polarised, cell with vacuum): from 23 s (50 atoms, 16 k-points) to 3.1 min (90 atoms, 9 k-points) on 16 vCPUs (AMD EPYC), summing to 13 min.", "r²SCAN+U single point, 5 runs (spin-polarised): from 10 s (10 atoms, 96 k-points) to 40 s (30 atoms, 16 k-points, cell with vacuum) on 4 vCPUs (AMD EPYC), summing to 2.0 min.", "r²SCAN+U relaxation in a fixed cell, 8 runs (spin-polarised, cell with vacuum): from 13 s (30 atoms, 9 k-points, 4 steps) to 1.8 min (90 atoms, 4 k-points, 5 steps) on 16 vCPUs (AMD EPYC), summing to 7.2 min.", "r²SCAN+U single point with band energies, 4 runs (spin-polarised, cell with vacuum): from 50 s (50 atoms, 16 k-points, bands at 17 k-points) to 5.3 min (90 atoms, 9 k-points, bands at 15 k-points) on 16 vCPUs (AMD EPYC), summing to 12 min.", "r²SCAN+U single point with band energies (10 atoms, 4×4×4 k-mesh, bands at 1 k-point, spin-polarised): 7 s on 4 vCPUs (AMD EPYC).", "HSE06 single point with band energies (10 atoms, 4×4×4 k-mesh, bands at 1 k-point, spin-polarised): 19 s on 16 vCPUs (AMD EPYC).", "HSE06 single point, 4 runs (spin-polarised, cell with vacuum): from 1.8 min (30 atoms, 9 k-points) to 4.6 min (60 atoms, 4 k-points) on 16 vCPUs (AMD EPYC), summing to 14 min.", "Together these used 14 vCPU-hours.", "These runs were for 4 cuts of its faces together."]}}